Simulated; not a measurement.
{"series": "A molecule breaks one of a surface atom's bonds (the etchant: HX; the proton's relay: none; the surface: Si(100)-(2×1), with one X on each dimer atom; the site: 1; the bond: to *SiX (a dimer bond); the atom's end groups: X; the atom's bonds to the solid: 3; the strain, in %: 2)", "what_changes": "the halogen X", "about": "These values are gathered from the members' own records, and the series may have further members that aren't given here. A pair of members is compared in the methods that have both. The methods disagree on it if two put it in opposite orders, each by more than any stated margin, and it's otherwise too close to tell if one is within that margin. Signs are counted likewise. A percentage is null where the mean size is within the margin. Agreement between methods doesn't show that they're right.", "quantities": [{"quantity": "the barrier from the lowest earlier minimum on the surface to the saddle, in eV", "methods_and_checks": ["Plane-wave PAW DFT on slabs in VASP 6.6.1, with no zero-point terms. A learned potential proposed the structures, r²SCAN+rVV10 converged them, and any other method is a single point on those. Where 17 saddles from the same search were set against experiments, mostly for small molecules on silicon and metals, r²SCAN+rVV10's energy from the gas was off by 0.38 eV on average (70% of their mean size), and too low in 16. Against seven measured activation energies of eliminations from silanes, halodisilanes and germanes in the gas, r²SCAN+rVV10 with zero-point terms was off by 0.18 eV on average (8%), and missed our mark on the changes between like reactions (0.28 eV off, or about 100% of their mean size). On those molecules ωB97M-V (7%) and CCSD(T) (5%) met our marks. The highest step of one atom's removal didn't predict the measured activation energies of eight whole etches of Si and SiO₂, and missed our mark. Three of those, all by halogens or their atoms, had a stage for which no path to a stable product was found, and the other five were off by 0.8 eV on average (about 80%). These checks, and any counts of repeated searches, are from calculations in our DFT code, another code. The quickest 26 of 28 steps that were searched afresh in both codes had the same sort of outcome, though in one a search found only a part of the path. Their r²SCAN+rVV10 barriers and other energies differed by a mean 0.018 eV (under 2%), and by at most 0.05 eV but for two reaction energies (0.13 and 0.28 eV), whose searches probably found different products. The other 2 weren't compared. RPBE has no dispersion term, so can put a state that dispersion binds, as it does a large adsorbed molecule, far too high. The methods' agreement is therefore also counted without it. A value “on a cluster” is a hybrid's on the slab, corrected to the named method on a cluster that is cut from it, and so isn't independent of that hybrid's."], "members": [{"member": "F", "r²SCAN+rVV10": 1.54, "HSE06-D3(BJ)": 1.58, "rev-vdW-DF2": 1.45, "RPBE": 1.51, "ωB97M-V on a cluster": 1.6}, {"member": "Cl", "note": "Its own record lists a doubt.", "r²SCAN+rVV10": 1.58, "HSE06-D3(BJ)": 1.75, "rev-vdW-DF2": 1.45, "RPBE": 2.16, "ωB97M-V on a cluster": 1.86}], "agreement": {"margin": 0.03, "all methods but RPBE and ωB97M-V on a cluster": {"on_each_member's_sign": {"agree": 2, "disagree": 0}, "on_each_pair's_order": {"agree": 0, "disagree": 0, "too_close_to_tell": 1}}, "all methods": {"on_each_member's_sign": {"agree": 2, "disagree": 0}, "on_each_pair's_order": {"agree": 0, "disagree": 0, "too_close_to_tell": 1}}, "HSE06-D3(BJ) against r²SCAN+rVV10": {"on_each_member's_sign": {"agree": 2, "disagree": 0}, "on_each_pair's_order": {"agree": 1, "disagree": 0}, "mean_difference": 0.105, "mean_absolute_difference_as_percent_of_the_mean_size": 6.7, "mean_absolute_difference_in_changes_between_members_as_percent_of_their_mean_size": 325.0}, "rev-vdW-DF2 against r²SCAN+rVV10": {"on_each_member's_sign": {"agree": 2, "disagree": 0}, "on_each_pair's_order": {"agree": 0, "disagree": 0, "too_close_to_tell": 1}, "mean_difference": -0.11, "mean_absolute_difference_as_percent_of_the_mean_size": 7.1, "mean_absolute_difference_in_changes_between_members_as_percent_of_their_mean_size": 100.0}, "RPBE against r²SCAN+rVV10": {"on_each_member's_sign": {"agree": 2, "disagree": 0}, "on_each_pair's_order": {"agree": 1, "disagree": 0}, "mean_difference": 0.275, "mean_absolute_difference_as_percent_of_the_mean_size": 19.6, "mean_absolute_difference_in_changes_between_members_as_percent_of_their_mean_size": 1525.0}, "ωB97M-V on a cluster against r²SCAN+rVV10": {"on_each_member's_sign": {"agree": 2, "disagree": 0}, "on_each_pair's_order": {"agree": 1, "disagree": 0}, "mean_difference": 0.17, "mean_absolute_difference_as_percent_of_the_mean_size": 10.9, "mean_absolute_difference_in_changes_between_members_as_percent_of_their_mean_size": 550.0}}}, {"quantity": "the largest rise on the whole way from the reactants to the products, any desorption included, in eV", "methods_and_checks": ["Plane-wave PAW DFT on slabs in VASP 6.6.1, with no zero-point terms. A learned potential proposed the structures, r²SCAN+rVV10 converged them, and any other method is a single point on those. Where 17 saddles from the same search were set against experiments, mostly for small molecules on silicon and metals, r²SCAN+rVV10's energy from the gas was off by 0.38 eV on average (70% of their mean size), and too low in 16. Against seven measured activation energies of eliminations from silanes, halodisilanes and germanes in the gas, r²SCAN+rVV10 with zero-point terms was off by 0.18 eV on average (8%), and missed our mark on the changes between like reactions (0.28 eV off, or about 100% of their mean size). On those molecules ωB97M-V (7%) and CCSD(T) (5%) met our marks. The highest step of one atom's removal didn't predict the measured activation energies of eight whole etches of Si and SiO₂, and missed our mark. Three of those, all by halogens or their atoms, had a stage for which no path to a stable product was found, and the other five were off by 0.8 eV on average (about 80%). These checks, and any counts of repeated searches, are from calculations in our DFT code, another code. The quickest 26 of 28 steps that were searched afresh in both codes had the same sort of outcome, though in one a search found only a part of the path. Their r²SCAN+rVV10 barriers and other energies differed by a mean 0.018 eV (under 2%), and by at most 0.05 eV but for two reaction energies (0.13 and 0.28 eV), whose searches probably found different products. The other 2 weren't compared. RPBE has no dispersion term, so can put a state that dispersion binds, as it does a large adsorbed molecule, far too high. The methods' agreement is therefore also counted without it. A value “on a cluster” is a hybrid's on the slab, corrected to the named method on a cluster that is cut from it, and so isn't independent of that hybrid's."], "members": [{"member": "F", "r²SCAN+rVV10": 1.54, "HSE06-D3(BJ)": 1.58, "rev-vdW-DF2": 1.45, "RPBE": 1.51, "ωB97M-V on a cluster": 1.6}, {"member": "Cl", "note": "Its own record lists a doubt.", "r²SCAN+rVV10": 1.58, "HSE06-D3(BJ)": 1.75, "rev-vdW-DF2": 1.45, "RPBE": 2.2, "ωB97M-V on a cluster": 1.86}], "agreement": {"margin": 0.03, "all methods but RPBE and ωB97M-V on a cluster": {"on_each_member's_sign": {"agree": 2, "disagree": 0}, "on_each_pair's_order": {"agree": 0, "disagree": 0, "too_close_to_tell": 1}}, "all methods": {"on_each_member's_sign": {"agree": 2, "disagree": 0}, "on_each_pair's_order": {"agree": 0, "disagree": 0, "too_close_to_tell": 1}}, "HSE06-D3(BJ) against r²SCAN+rVV10": {"on_each_member's_sign": {"agree": 2, "disagree": 0}, "on_each_pair's_order": {"agree": 1, "disagree": 0}, "mean_difference": 0.105, "mean_absolute_difference_as_percent_of_the_mean_size": 6.7, "mean_absolute_difference_in_changes_between_members_as_percent_of_their_mean_size": 325.0}, "rev-vdW-DF2 against r²SCAN+rVV10": {"on_each_member's_sign": {"agree": 2, "disagree": 0}, "on_each_pair's_order": {"agree": 0, "disagree": 0, "too_close_to_tell": 1}, "mean_difference": -0.11, "mean_absolute_difference_as_percent_of_the_mean_size": 7.1, "mean_absolute_difference_in_changes_between_members_as_percent_of_their_mean_size": 100.0}, "RPBE against r²SCAN+rVV10": {"on_each_member's_sign": {"agree": 2, "disagree": 0}, "on_each_pair's_order": {"agree": 1, "disagree": 0}, "mean_difference": 0.295, "mean_absolute_difference_as_percent_of_the_mean_size": 20.8, "mean_absolute_difference_in_changes_between_members_as_percent_of_their_mean_size": 1625.0}, "ωB97M-V on a cluster against r²SCAN+rVV10": {"on_each_member's_sign": {"agree": 2, "disagree": 0}, "on_each_pair's_order": {"agree": 1, "disagree": 0}, "mean_difference": 0.17, "mean_absolute_difference_as_percent_of_the_mean_size": 10.9, "mean_absolute_difference_in_changes_between_members_as_percent_of_their_mean_size": 550.0}}}, {"quantity": "the saddle's energy from the gas, in eV", "methods_and_checks": ["Plane-wave PAW DFT on slabs in VASP 6.6.1, with no zero-point terms. A learned potential proposed the structures, r²SCAN+rVV10 converged them, and any other method is a single point on those. Where 17 saddles from the same search were set against experiments, mostly for small molecules on silicon and metals, r²SCAN+rVV10's energy from the gas was off by 0.38 eV on average (70% of their mean size), and too low in 16. Against seven measured activation energies of eliminations from silanes, halodisilanes and germanes in the gas, r²SCAN+rVV10 with zero-point terms was off by 0.18 eV on average (8%), and missed our mark on the changes between like reactions (0.28 eV off, or about 100% of their mean size). On those molecules ωB97M-V (7%) and CCSD(T) (5%) met our marks. The highest step of one atom's removal didn't predict the measured activation energies of eight whole etches of Si and SiO₂, and missed our mark. Three of those, all by halogens or their atoms, had a stage for which no path to a stable product was found, and the other five were off by 0.8 eV on average (about 80%). These checks, and any counts of repeated searches, are from calculations in our DFT code, another code. The quickest 26 of 28 steps that were searched afresh in both codes had the same sort of outcome, though in one a search found only a part of the path. Their r²SCAN+rVV10 barriers and other energies differed by a mean 0.018 eV (under 2%), and by at most 0.05 eV but for two reaction energies (0.13 and 0.28 eV), whose searches probably found different products. The other 2 weren't compared. RPBE has no dispersion term, so can put a state that dispersion binds, as it does a large adsorbed molecule, far too high. The methods' agreement is therefore also counted without it. A value “on a cluster” is a hybrid's on the slab, corrected to the named method on a cluster that is cut from it, and so isn't independent of that hybrid's."], "members": [{"member": "F", "r²SCAN+rVV10": 1.11, "HSE06-D3(BJ)": 1.25, "rev-vdW-DF2": 1.08, "RPBE": 1.47, "ωB97M-V on a cluster": 1.25}, {"member": "Cl", "note": "Its own record lists a doubt.", "r²SCAN+rVV10": 1.43, "HSE06-D3(BJ)": 1.59, "rev-vdW-DF2": 1.31, "RPBE": 2.2, "ωB97M-V on a cluster": 1.72}], "agreement": {"margin": 0.03, "all methods but RPBE and ωB97M-V on a cluster": {"on_each_member's_sign": {"agree": 2, "disagree": 0}, "on_each_pair's_order": {"agree": 1, "disagree": 0}}, "all methods": {"on_each_member's_sign": {"agree": 2, "disagree": 0}, "on_each_pair's_order": {"agree": 1, "disagree": 0}}, "HSE06-D3(BJ) against r²SCAN+rVV10": {"on_each_member's_sign": {"agree": 2, "disagree": 0}, "on_each_pair's_order": {"agree": 1, "disagree": 0}, "mean_difference": 0.15, "mean_absolute_difference_as_percent_of_the_mean_size": 11.8, "mean_absolute_difference_in_changes_between_members_as_percent_of_their_mean_size": 6.3}, "rev-vdW-DF2 against r²SCAN+rVV10": {"on_each_member's_sign": {"agree": 2, "disagree": 0}, "on_each_pair's_order": {"agree": 1, "disagree": 0}, "mean_difference": -0.075, "mean_absolute_difference_as_percent_of_the_mean_size": 5.9, "mean_absolute_difference_in_changes_between_members_as_percent_of_their_mean_size": 28.1}, "RPBE against r²SCAN+rVV10": {"on_each_member's_sign": {"agree": 2, "disagree": 0}, "on_each_pair's_order": {"agree": 1, "disagree": 0}, "mean_difference": 0.565, "mean_absolute_difference_as_percent_of_the_mean_size": 44.5, "mean_absolute_difference_in_changes_between_members_as_percent_of_their_mean_size": 128.1}, "ωB97M-V on a cluster against r²SCAN+rVV10": {"on_each_member's_sign": {"agree": 2, "disagree": 0}, "on_each_pair's_order": {"agree": 1, "disagree": 0}, "mean_difference": 0.215, "mean_absolute_difference_as_percent_of_the_mean_size": 16.9, "mean_absolute_difference_in_changes_between_members_as_percent_of_their_mean_size": 46.9}}}, {"quantity": "the adsorption energy, in eV", "methods_and_checks": ["Plane-wave PAW DFT on slabs in VASP 6.6.1, with no zero-point terms. A learned potential proposed the structures, r²SCAN+rVV10 converged them, and any other method is a single point on those. Where 17 saddles from the same search were set against experiments, mostly for small molecules on silicon and metals, r²SCAN+rVV10's energy from the gas was off by 0.38 eV on average (70% of their mean size), and too low in 16. Against seven measured activation energies of eliminations from silanes, halodisilanes and germanes in the gas, r²SCAN+rVV10 with zero-point terms was off by 0.18 eV on average (8%), and missed our mark on the changes between like reactions (0.28 eV off, or about 100% of their mean size). On those molecules ωB97M-V (7%) and CCSD(T) (5%) met our marks. The highest step of one atom's removal didn't predict the measured activation energies of eight whole etches of Si and SiO₂, and missed our mark. Three of those, all by halogens or their atoms, had a stage for which no path to a stable product was found, and the other five were off by 0.8 eV on average (about 80%). These checks, and any counts of repeated searches, are from calculations in our DFT code, another code. The quickest 26 of 28 steps that were searched afresh in both codes had the same sort of outcome, though in one a search found only a part of the path. Their r²SCAN+rVV10 barriers and other energies differed by a mean 0.018 eV (under 2%), and by at most 0.05 eV but for two reaction energies (0.13 and 0.28 eV), whose searches probably found different products. The other 2 weren't compared. RPBE has no dispersion term, so can put a state that dispersion binds, as it does a large adsorbed molecule, far too high. The methods' agreement is therefore also counted without it. A value “on a cluster” is a hybrid's on the slab, corrected to the named method on a cluster that is cut from it, and so isn't independent of that hybrid's."], "members": [{"member": "F", "r²SCAN+rVV10": -0.43, "HSE06-D3(BJ)": -0.33, "rev-vdW-DF2": -0.37, "RPBE": -0.04, "ωB97M-V on a cluster": -0.35}, {"member": "Cl", "note": "Its own record lists a doubt.", "r²SCAN+rVV10": -0.16, "HSE06-D3(BJ)": -0.16, "rev-vdW-DF2": -0.15, "RPBE": 0.04, "ωB97M-V on a cluster": -0.14}], "agreement": {"margin": 0.03, "all methods but RPBE and ωB97M-V on a cluster": {"on_each_member's_sign": {"agree": 2, "disagree": 0}, "on_each_pair's_order": {"agree": 1, "disagree": 0}}, "all methods": {"on_each_member's_sign": {"agree": 1, "disagree": 1}, "on_each_pair's_order": {"agree": 1, "disagree": 0}}, "HSE06-D3(BJ) against r²SCAN+rVV10": {"on_each_member's_sign": {"agree": 2, "disagree": 0}, "on_each_pair's_order": {"agree": 1, "disagree": 0}, "mean_difference": 0.05, "mean_absolute_difference_as_percent_of_the_mean_size": 16.9, "mean_absolute_difference_in_changes_between_members_as_percent_of_their_mean_size": 37.0}, "rev-vdW-DF2 against r²SCAN+rVV10": {"on_each_member's_sign": {"agree": 2, "disagree": 0}, "on_each_pair's_order": {"agree": 1, "disagree": 0}, "mean_difference": 0.035, "mean_absolute_difference_as_percent_of_the_mean_size": 11.9, "mean_absolute_difference_in_changes_between_members_as_percent_of_their_mean_size": 18.5}, "RPBE against r²SCAN+rVV10": {"on_each_member's_sign": {"agree": 1, "disagree": 1}, "on_each_pair's_order": {"agree": 1, "disagree": 0}, "mean_difference": 0.295, "mean_absolute_difference_as_percent_of_the_mean_size": 100.0, "mean_absolute_difference_in_changes_between_members_as_percent_of_their_mean_size": 70.4}, "ωB97M-V on a cluster against r²SCAN+rVV10": {"on_each_member's_sign": {"agree": 2, "disagree": 0}, "on_each_pair's_order": {"agree": 1, "disagree": 0}, "mean_difference": 0.05, "mean_absolute_difference_as_percent_of_the_mean_size": 16.9, "mean_absolute_difference_in_changes_between_members_as_percent_of_their_mean_size": 22.2}}}, {"quantity": "the reaction energy, in eV", "methods_and_checks": ["Plane-wave PAW DFT on slabs in VASP 6.6.1, with no zero-point terms. A learned potential proposed the structures, r²SCAN+rVV10 converged them, and any other method is a single point on those. Where 17 saddles from the same search were set against experiments, mostly for small molecules on silicon and metals, r²SCAN+rVV10's energy from the gas was off by 0.38 eV on average (70% of their mean size), and too low in 16. Against seven measured activation energies of eliminations from silanes, halodisilanes and germanes in the gas, r²SCAN+rVV10 with zero-point terms was off by 0.18 eV on average (8%), and missed our mark on the changes between like reactions (0.28 eV off, or about 100% of their mean size). On those molecules ωB97M-V (7%) and CCSD(T) (5%) met our marks. The highest step of one atom's removal didn't predict the measured activation energies of eight whole etches of Si and SiO₂, and missed our mark. Three of those, all by halogens or their atoms, had a stage for which no path to a stable product was found, and the other five were off by 0.8 eV on average (about 80%). These checks, and any counts of repeated searches, are from calculations in our DFT code, another code. The quickest 26 of 28 steps that were searched afresh in both codes had the same sort of outcome, though in one a search found only a part of the path. Their r²SCAN+rVV10 barriers and other energies differed by a mean 0.018 eV (under 2%), and by at most 0.05 eV but for two reaction energies (0.13 and 0.28 eV), whose searches probably found different products. The other 2 weren't compared. RPBE has no dispersion term, so can put a state that dispersion binds, as it does a large adsorbed molecule, far too high. The methods' agreement is therefore also counted without it. A value “on a cluster” is a hybrid's on the slab, corrected to the named method on a cluster that is cut from it, and so isn't independent of that hybrid's."], "members": [{"member": "F", "r²SCAN+rVV10": -1.77, "HSE06-D3(BJ)": -1.5, "rev-vdW-DF2": -1.55, "RPBE": -1.05, "ωB97M-V on a cluster": -1.74}, {"member": "Cl", "note": "Its own record lists a doubt. It's to the lowest product found. The path's own is -0.34 eV in r²SCAN+rVV10. ", "r²SCAN+rVV10": -0.6, "HSE06-D3(BJ)": -0.56, "rev-vdW-DF2": -0.52, "RPBE": 0.42}], "agreement": {"margin": 0.03, "all methods but RPBE and ωB97M-V on a cluster": {"on_each_member's_sign": {"agree": 2, "disagree": 0}, "on_each_pair's_order": {"agree": 1, "disagree": 0}}, "all methods": {"on_each_member's_sign": {"agree": 1, "disagree": 1}, "on_each_pair's_order": {"agree": 1, "disagree": 0}}, "HSE06-D3(BJ) against r²SCAN+rVV10": {"on_each_member's_sign": {"agree": 2, "disagree": 0}, "on_each_pair's_order": {"agree": 1, "disagree": 0}, "mean_difference": 0.155, "mean_absolute_difference_as_percent_of_the_mean_size": 13.1, "mean_absolute_difference_in_changes_between_members_as_percent_of_their_mean_size": 19.7}, "rev-vdW-DF2 against r²SCAN+rVV10": {"on_each_member's_sign": {"agree": 2, "disagree": 0}, "on_each_pair's_order": {"agree": 1, "disagree": 0}, "mean_difference": 0.15, "mean_absolute_difference_as_percent_of_the_mean_size": 12.7, "mean_absolute_difference_in_changes_between_members_as_percent_of_their_mean_size": 12.0}, "RPBE against r²SCAN+rVV10": {"on_each_member's_sign": {"agree": 1, "disagree": 1}, "on_each_pair's_order": {"agree": 1, "disagree": 0}, "mean_difference": 0.87, "mean_absolute_difference_as_percent_of_the_mean_size": 73.4, "mean_absolute_difference_in_changes_between_members_as_percent_of_their_mean_size": 25.6}}}]}